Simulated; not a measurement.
{"formula": "Pb3VBr2Cl6", "space_group": "C2/m", "property": "band gap", "method": {"name": "HSE06, without phonons or spin–orbit coupling, but for the values that name the coupling", "program": "dft", "known_error": "In our tests on 44 magnetic insulators of 3d metals, HSE06 missed the measured gap, mostly an edge of absorption, by 0.7 eV on average, and was usually too wide."}, "notes": ["Whether the gap is direct is judged in the zone of the magnetic cell, which is twice as large as the crystal's primitive cell and folds its bands.", "Excitations within a partly filled d shell can absorb light far below this gap.", "That is with the moments along c, and is only an estimate, since a magnet's band edges may be other states in the two methods.", "The remaining notes are on the crystal's structure and ground state.", "r²SCAN+U+rVV10 can choose the wrong magnetic order, or give one to a crystal that really has none."], "structure": {"cell": {"a": 14.426, "b": 7.973, "c": 6.192, "beta": 91.74}, "sites": [["Pb", "2a", 0, 0, 0], ["Pb", "4f", 0.25, 0.25, 0.5], ["V", "2d", 0, 0.5, 0.5], ["Br", "4i", 0.19, 0, 0.8273], ["Cl", "4i", 0.3546, 0, 0.2698], ["Cl", "8j", 0.0712, 0.2706, 0.2742]], "relaxed_in": "r²SCAN+U+rVV10 (U = 1 eV on V)", "starting_structure": "a calculated one from the Alexandria database"}, "values": {"band_gap_eV": 2.57, "gap_type": "indirect, but nearly direct", "least_direct_gap_eV": 2.59, "band_gap_with_spin_orbit_eV": 2.29, "sizes_of_the_largest_moments_within_atomic_spheres_μB": {"V": 2.51}}, "ground_state": {"method": "r²SCAN+U+rVV10", "program": "dft", "energy_above_hull_meV_per_atom": 95, "band_gap_eV": 1.88, "band_gap_with_spin_orbit_eV": 1.6, "magnetic_order": "antiferromagnetic"}, "notes_on_the_results": {"notes": ["The gap with spin–orbit coupling is HSE06's, less the 0.28 eV that the coupling takes from the gap in r²SCAN+U+rVV10 on this structure."]}, "run_times": {"this_property": ["HSE06 single point with band energies (24 atoms, 16 k-points, bands at 5 k-points, spin-polarised): 39 s on 32 vCPUs (AMD EPYC)."]}}